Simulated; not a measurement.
{"formula": "ZnSc2GeO6", "space_group": "R3", "property": "spin–orbit splittings at the band edges", "method": {"name": "r²SCAN with spin–orbit coupling", "program": "dft", "known_error": "In our tests on 11 semiconductors with no atom heavier than tellurium, r²SCAN's split-off energies were typically 5% under the measured ones (in Carrier and Wei, arXiv:cond-mat/0403409), while its gaps are usually too narrow, and its spin splittings have had only one test against measurement (Sakano et al., arXiv:1205.3005)."}, "notes": ["The bands, and so the gap, were made self-consistent with spin–orbit coupling, with no atom moved.", "Coordinates of k are in the reciprocal axes of the conventional cell.", "The remaining notes are on the crystal's structure and ground state.", "The gap in r²SCAN is typically 20 to 30% too narrow, by our tests."], "values": {"r²SCAN_gap_without_the_coupling_eV": 4.13, "r²SCAN_gap_with_the_coupling_eV": 4.13, "valence_top_at": "near k = (0, 0, 0.38)", "conduction_bottom_at": "Γ", "valence_spin_splitting_meV": 2, "conduction_spin_splitting_meV": 0, "conduction_spin_splitting_coefficient_α_eV_Å": "under 0.05"}, "structure": {"cell": {"a": 5.185, "c": 13.893}, "sites": [["Zn", "3a", 0, 0, 0], ["Sc", "3a", 0, 0, 0.2218], ["Sc", "3a", 0, 0, 0.729], ["Ge", "3a", 0, 0, 0.5212], ["O", "9b", 0.0349, 0.3376, 0.1233], ["O", "9b", 0.0447, 0.6617, 0.2818]], "relaxed_in": "r²SCAN", "starting_structure": "a calculated one from the Alexandria database"}, "ground_state": {"method": "r²SCAN", "program": "dft", "energy_above_hull_meV_per_atom": 63, "magnetic_order": "none"}, "notes_on_the_results": {"notes": ["Without the coupling, neither edge is a threefold level that lies clear of the other bands, so no split-off energy is given.", "Spins at the valence edge: the band's two branches lie 1.5 meV apart. The edge lies 0.170 Å⁻¹ from Γ, where time reversal makes them meet, and 50 meV higher than the band there. That is more than the splitting, so the edge has been moved by something else, and no linear coefficient describes it.", "Spins at the conduction edge: the band's two branches lie within 1 meV of each other. Near Γ they have no splitting that is linear in k, or one with a coefficient under 0.05 eV Å. The fit gives about 0.010, which is too small to be resolved here."]}, "run_times": {"this_property": ["r²SCAN+SOC single point with band energies (10 atoms, 98 k-points, with a search for the band edges over many further k-points): 15 s on 16 vCPUs (AMD EPYC)."]}}